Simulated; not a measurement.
{"formula": "GdWO4Br", "space_group": "P-1", "property": "band gap", "method": {"name": "HSE06, without phonons or spin–orbit coupling, but for the values that name the coupling", "program": "dft", "known_error": "In our tests on 25 oxides of early transition metals to which it gave 2 to 4 eV, HSE06 missed the measured gap, mostly an edge of absorption, by 0.4 eV on average, and was usually too wide."}, "notes": ["The least direct gap is taken within one spin.", "That is with the moments along c, and is only an estimate, since a magnet's band edges may be other states in the two methods.", "Coordinates of k are in the reciprocal axes of the conventional cell.", "The remaining notes are on the crystal's structure and ground state.", "r²SCAN can choose the wrong magnetic order, or give one to a crystal that really has none."], "caution": "The crystal's structure or ground state is in some doubt; see the notes after the results.", "structure": {"cell": {"a": 6.968, "b": 7.311, "c": 11.032, "alpha": 104.19, "beta": 107.91, "gamma": 93.75}, "sites": [["Gd", "2i", 0.1185, 0.3432, 0.2332], ["Gd", "2i", 0.1573, 0.1157, 0.7318], ["W", "2i", 0.2274, 0.8147, 0.133], ["W", "2i", 0.2694, 0.5904, 0.6261], ["O", "2i", 0.099, 0.013, 0.1803], ["O", "2i", 0.1316, 0.6425, 0.1985], ["O", "2i", 0.1577, 0.7871, 0.7007], ["O", "2i", 0.1606, 0.7323, 0.9592], ["O", "2i", 0.164, 0.5065, 0.4503], ["O", "2i", 0.2231, 0.4081, 0.6981], ["O", "2i", 0.4654, 0.3488, 0.332], ["O", "2i", 0.5054, 0.1241, 0.7944], ["Br", "2i", 0.2395, 0.0004, 0.4799], ["Br", "2i", 0.313, 0.2841, 0.0201]], "relaxed_in": "r²SCAN", "starting_structure": "a calculated one from the Materials Project"}, "values": {"band_gap_eV": 3.67, "gap_type": "between opposite spins", "valence_top_at": "zone-boundary point k = (0, 0.5, −0.5)", "conduction_bottom_at": "zone-boundary point k = (0.5, 0, −0.5)", "least_direct_gap_eV": 3.96, "least_direct_gap_at": "zone-boundary point k = (0, 0.5, −0.5)", "band_gap_with_spin_orbit_eV": 3.62}, "ground_state": {"method": "r²SCAN", "program": "dft", "energy_above_hull_meV_per_atom": 0, "band_gap_eV": 2.89, "band_gap_with_spin_orbit_eV": 2.83, "magnetic_order": "ferrimagnetic", "kind_of_order_is_decided_in_this_method": false}, "notes_on_the_results": {"notes": ["The valence top is in the spin of the negative moments, and the conduction bottom in the other.", "The gap with spin–orbit coupling is HSE06's, less the 0.05 eV that the coupling takes from the gap in r²SCAN on this structure.", "The remaining notes are on the crystal's structure and ground state.", "The magnetic order is undecided, since the lowest states are too close to rank with confidence. Its opposed Gd moments are equal, as in an antiferromagnet, and it counts as ferrimagnetic only because no symmetry relates their sites."]}, "run_times": {"this_property": ["HSE06 single point with band energies (28 atoms, 18 k-points, bands at 6 k-points, spin-polarised): 64 s on 32 vCPUs (AMD EPYC)."]}}